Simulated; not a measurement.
{"formula": "Ag4InGa4", "space_group": "P4_2/nmc", "property": "orbital make-up of the electronic states", "method": {"name": "r²SCAN, with Löwdin's projections of the states", "program": "our DFT code", "known_error": "In our tests on 61 crystals, our DFT code and VASP agreed within 0.05 eV on a centre and 1 point on a share nine times in ten, but another choice of orbitals often changes a share by 10 to 60% of itself, and typically moves a centre by 0.1 eV, or by 0.3 for an early metal's d and 0.7 for a metal's p."}, "notes": ["Our DFT code projects the states on free atoms' orbitals, made orthogonal by Löwdin's method, and our own script averages over energy, so counts and shares are approximate.", "A shell's centre is the mean energy of the middle 80% of its filled states, over all its element's atoms, and its marks are the means around their 10% and 90% points. Its count includes its share of the bonds, so a formally empty shell has one too.", "Energies are from the Fermi level, and states are counted down to −12 eV, or −17 for In 5s, In 5p, Ga 4s and Ga 4p. A shell may have gaps between its marks, so its centre is a mean and needn't be a level. Weight in a distant band can pull a mark far out, and the centre too.", "Densities of states are of both spins, and are converged to about 5%, except beside narrow peaks and in dips. Those at the Fermi level are averaged over about 0.1 eV, so beside a steep edge they take in its tail.", "The rest of the states lies in shells that aren't named, such as most elements' outer s, or in no orbital, as between the atoms. Most metals' empty p shells aren't projected on, so their neighbours' counts and shares take in part of that weight.", "These states are calculated without spin–orbit coupling, which would split In 5p."], "values": {"filled_shells": {"Ag 4d": {"electrons_per_atom": 9.7, "centre_eV": -5.36, "lower_mark_eV": -6.3, "upper_mark_eV": -4.2}, "In 5s": {"electrons_per_atom": 1.5, "centre_eV": -4.52, "lower_mark_eV": -7.8, "upper_mark_eV": -1.1}, "In 5p": {"electrons_per_atom": 1.7, "centre_eV": -3.49, "lower_mark_eV": -8.1, "upper_mark_eV": -0.5}, "Ga 4s": {"electrons_per_atom": 1.2, "centre_eV": -6.56, "lower_mark_eV": -9.9, "upper_mark_eV": -1.6}, "Ga 4p": {"electrons_per_atom": 2.3, "centre_eV": -3.77, "lower_mark_eV": -8.1, "upper_mark_eV": -0.7}}, "states_at_the_fermi_level_per_eV_per_atom": 0.26, "mean_states_per_eV_per_atom_in_ranges_from_the_fermi_level": {"−1.5 to 0 eV": 0.31, "−0.3 to 0 eV": 0.28, "0 to 0.3 eV": 0.28, "0 to 1.5 eV": 0.3}, "shares_at_the_fermi_level_percent": {"Ga 4p": 50, "Ga 4s": 14, "In 5p": 12, "Ag 4d": 8, "In 5s": 4, "the rest": 11}, "states_at_the_fermi_level_per_eV_per_atom_of_its_element": {"Ag 4d": 0.049, "In 5s": 0.092, "In 5p": 0.3, "Ga 4s": 0.08, "Ga 4p": 0.3}}, "structure": {"origin_choice": 2, "cell": {"a": 6.107, "c": 9.047}, "sites": [["Ag", "8g", 0.25, 0.0026, 0.5204], ["In", "2a", 0.75, 0.25, 0.75], ["Ga", "8g", 0.25, 0.0326, 0.8147]], "relaxed_in": "r²SCAN", "starting_structure": "a calculated one from the Alexandria database"}, "ground_state": {"method": "r²SCAN", "program": "our DFT code", "energy_above_hull_meV_per_atom": 69, "magnetic_order": "none"}, "notes_on_the_results": {"notes": ["Within 1.5 eV of the Fermi level the density of states, per eV and atom and averaged over about 0.1 eV, is highest (0.37) at −0.75 eV. Within 1.5 eV of the Fermi level it is lowest (0.25) at +0.95 eV."]}, "run_times": {"this_property": ["Our DFT code, r²SCAN single point with density of states (18 atoms, 144 k-points, 968-point k-mesh for the density of states): 32 s on 16 vCPUs (AMD EPYC)."]}}